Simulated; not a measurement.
{"title": "On fluorinated wurtzite ZnO(10-10), with 11.9 F per nm², ZrCl₄ hands one Cl to one Zn atom, and leaves with one of the surface's halogen atoms", "sort": "barrier of a ligand exchange", "process": "A model of a step in thermal atomic layer etching. Materials and reagents are varied systematically, so this pair needn't be a known or workable etch.", "equation": "F* + ZrCl₄ → Cl* + ZrFCl₃", "notation": "A star marks what is bound to the surface. Each gas is the one written molecule, though some would condense or form dimers, as those of Al and Ga do strongly.", "surface": "fluorinated wurtzite ZnO(10-10), with 11.9 F per nm². The reacting atom is one of the top Zn atoms, chosen for its bonds to F. It starts with 4 F and 1 O as neighbours, of which no F is terminal. Only paths that hand the ligand to that atom were searched.", "series": [{"series": "On fluorides and fluorinated surfaces, ZrCl₄ hands one Cl to a metal atom, and leaves with one of the surface's halogen atoms", "what_changes": "the surface", "here": "fluorinated wurtzite ZnO(10-10), with 11.9 F per nm²"}, {"series": "On fluorinated wurtzite ZnO(10-10), with 11.9 F per nm², a reagent hands one Cl to one Zn atom, and leaves with one of the surface's halogen atoms", "what_changes": "the reagent", "here": "ZrCl₄"}, {"series": "On fluorinated wurtzite ZnO(10-10), with 11.9 F per nm², MCl₄ hands one Cl to one Zn atom, and leaves with one of the surface's halogen atoms", "what_changes": "the central atom M", "here": "Zr"}], "method": {"slab": "The slab was cut from the bulk crystal, with 4 bilayers, of which the lowest 2 are held. Some of the top layer's O were each exchanged for two F, at places that were sought with the learned potential PET-MAD and ranked in r²SCAN+rVV10. That layer is an oxyfluoride, with about a quarter of the F below the surface. Its back has the same ending, which is held too. For this record DFT relaxed all but the 72 held atoms of the slab's 144 (Zn₆₄O₄₈F₃₂), in a periodic cell of 12.23 by 12.23 Å at 116° (1.34 nm²) that is 30 Å high.", "dft": "Plane-wave PAW DFT, with a cutoff of 570 eV (around which the plane waves fade out), the Γ point alone, Gaussian smearing of 0.02 eV and a dipole correction. Each gas is one molecule in a box, at the same cutoff. Structures were converged on r²SCAN+rVV10's own forces, to 0.03 eV/Å unless a doubt says otherwise, by our optimiser, in which a learned potential only chooses the next point. Each energy is then a single point with a search for lower electronic states, magnetic ones included. The values in HSE06-D3(BJ), rev-vdW-DF2, RPBE and ωB97M-V are such single points on r²SCAN+rVV10's structures, and not those methods' own minima or saddles. RPBE has no dispersion term, so can put a state that dispersion binds, as it does a large adsorbed molecule, far too high.", "search": "Paths were searched with the potential PET-MAD (PET-MAD-S 1.6, learned from r²SCAN without spin), with D3(BJ) added. From 64 choices of reacting atoms it relaxed 272 poses with the bonds half made, tried to climb from 45 of them to saddles, and drove the bonds from 20 other starts, and found 33 paths, repeats included. The choices were of these sorts: Zr goes to a bridging F of the same Zn atom; Zr goes to a bridging F that isn't bonded to that Zn atom. 6 of the lowest paths were then tried in the DFT run that gave the path that was first chosen. Each saddle has a negative curvature in DFT, and was followed down on both sides. A lower path, or another reaction altogether, may exist. Any barrier between the gas and the path's start wasn't searched for in DFT. Where a path's products lie above its saddle, it was ranked mostly by their energy in the potential. The potential also searched for deeper bound states, from about 30 starts in which the ligand had already passed.", "zero_point_terms": "They are harmonic, from the vibrations of 15 atoms at and around the reacting bonds, with all the others held.", "warnings": "The optimiser's points go through the program's interface for dynamics, which can warn of a trajectory's energy whenever the search jumps to an unrelated structure. A real change of electronic state at a given structure shows against its single point, and is then listed as a doubt."}, "known_errors": ["This sort missed our check against the temperatures at which chlorosilanes begin to exchange Cl for F on fluoride powders, which tests only an order. Over 14 cases, the path's highest point over the free reagent in r²SCAN+rVV10 put 16 of 22 like pairs (73%) in the measured order, where the mark was 75% and chance gives 50%. No other reagent or sort of surface was tested. Si(CH₃)₄, which doesn't react, lay above SiCl₄ on 5 of the 5 fluorides that have both values, where the mark was 5 of 6. No single step's measured barrier was found.", "A search with twice the effort and another seed led DFT to a highest saddle or a product over 0.1 eV lower in 8 of 28 repeated cases (by up to 1.19 eV), and to another sort of outcome in 3. On bare oxides alone, it found a lower one in 4 of 7. A finer k-mesh changed 14 cases' energies by 0.003 eV on average (0.4% of their mean size), and by at most 0.01.", "Molecules and crystals passed our check of the changes between like cases, against measured or tabulated enthalpies, which include the vibrations that these energies lack. r²SCAN+rVV10's mean errors, with their shares of the enthalpies' mean size, were 0.17 eV (5%) for 19 sublimations of halides, 0.10 eV (9%) for 13 gaseous dimers and adducts, 0.31 eV (33%) for 9 gas reactions that each exchange two to four F for Cl (half of it from InF₃ alone) and 0.33 eV (35%) for 4 reactions that form gaseous acetylacetonates. In the first two groups its values mostly lie above the enthalpies. On r²SCAN+rVV10's structures the four shares were 4, 8, 50 and 52% in HSE06-D3(BJ); 11, 10, 39 and 46% in rev-vdW-DF2; 43, 42, 41 and 53% in RPBE; 4, 5, 35 and 24% in ωB97M-V.", "Energies are electronic ones, extrapolated to no smearing, with no zero-point, thermal or entropy terms and no spin–orbit coupling. They hold for this slab and coverage, and the slab's size wasn't varied for this case."], "doubts": ["Some of these results are doubtful; see the notes after them."], "reacting_bonds": {"site_and_mechanism": "Zr goes to a bridging F of the same Zn atom", "bonds_to_form": ["Cl149–Zn131", "Zr145–F139"], "bonds_to_break": ["Zr145–Cl149"], "bonds_free_to_break_or_stay": ["F139–Zn131", "F139–Zn136"]}, "outcome": "One saddle was found on the path. This path's largest rise is from the path's end to the products apart. Off this path, a larger rise is the leaving molecule's desorption (with any later settling of the surface), after the exchange, from the most strongly bound state that a separate search found. ", "values": [{"quantity": "barrier", "definition": "The energy of the saddle less that of the adsorbed complex. The path itself starts 0.21 eV above the latter, and no barrier between those two was calculated.", "eV": {"r²SCAN+rVV10": 0.29, "HSE06-D3(BJ)": 0.4, "rev-vdW-DF2": 0.3, "ωB97M-V": 0.32}, "zero_point_term_to_add_eV": {"r²SCAN+rVV10": -0.02}}, {"quantity": "saddle's energy from the gas", "definition": "The energy of the saddle less that of the reactants apart. It's negative where the saddle lies below the gas's level.", "eV": {"r²SCAN+rVV10": -1.99, "HSE06-D3(BJ)": -1.81, "rev-vdW-DF2": -1.39, "ωB97M-V": -2.03}, "zero_point_term_to_add_eV": {"r²SCAN+rVV10": 0.04}}, {"quantity": "reverse barrier", "definition": "The energy of the saddle less that of the path's end.", "eV": {"r²SCAN+rVV10": 0.5, "HSE06-D3(BJ)": 0.56}, "zero_point_term_to_add_eV": {"r²SCAN+rVV10": 0.01}}, {"quantity": "largest rise", "definition": "Each method's own largest rise from one state to a later one, between the reactants and the products, among the path's states that it calculated. In r²SCAN+rVV10 it's from the path's end to the products apart.", "eV": {"r²SCAN+rVV10": 1.71, "HSE06-D3(BJ)": 1.54, "rev-vdW-DF2": 1.12, "ωB97M-V": 1.77}, "zero_point_term_to_add_eV": {"r²SCAN+rVV10": -0.03}}, {"quantity": "adsorption energy", "definition": "The energy of the adsorbed complex less that of the reactants apart. It's negative where the gas binds. That state is a chemically bound adduct, with Zr145–O126 formed. Only places near the reacting sites were searched.", "eV": {"r²SCAN+rVV10": -2.29, "HSE06-D3(BJ)": -2.21, "rev-vdW-DF2": -1.69, "RPBE": 0.05, "ωB97M-V": -2.36}, "agreement": "The slab's 4 methods with dispersion agree on the sign, and span 0.67 eV, or 29% of r²SCAN+rVV10's value. RPBE, without dispersion, has the opposite sign to r²SCAN+rVV10.", "zero_point_term_to_add_eV": {"r²SCAN+rVV10": 0.05}}, {"quantity": "reaction energy", "definition": "The energy of the products apart less that of the reactants apart. It's negative where the step releases energy. The surface after was relaxed from this path's end, and may not be in its lowest form.", "eV": {"r²SCAN+rVV10": -0.77, "HSE06-D3(BJ)": -0.82, "rev-vdW-DF2": -0.76, "RPBE": -0.62, "ωB97M-V": -0.79}, "agreement": "The slab's 4 methods with dispersion agree on the sign, and span 0.06 eV, or 8% of r²SCAN+rVV10's value. RPBE, without dispersion, has the same sign as r²SCAN+rVV10.", "zero_point_term_to_add_eV": {"r²SCAN+rVV10": 0.0}}, {"quantity": "reaction energy before anything leaves", "definition": "The energy of the path's end less that of the reactants apart.", "eV": {"r²SCAN+rVV10": -2.49, "HSE06-D3(BJ)": -2.37, "rev-vdW-DF2": -1.88, "RPBE": 0.05, "ωB97M-V": -2.56}, "agreement": "The slab's 4 methods with dispersion agree on the sign, and span 0.68 eV, or 27% of r²SCAN+rVV10's value. RPBE, without dispersion, has the opposite sign to r²SCAN+rVV10.", "zero_point_term_to_add_eV": {"r²SCAN+rVV10": 0.03}}, {"quantity": "desorption energy of what leaves", "definition": "The energy of the products apart less that of the path's end. It includes the surface's relaxation afterwards, and no barrier to it was searched for.", "eV": {"r²SCAN+rVV10": 1.71, "HSE06-D3(BJ)": 1.54, "rev-vdW-DF2": 1.12, "RPBE": -0.67, "ωB97M-V": 1.77}, "agreement": "The slab's 4 methods with dispersion agree on the sign, and span 0.65 eV, or 38% of r²SCAN+rVV10's value. RPBE, without dispersion, has the opposite sign to r²SCAN+rVV10.", "zero_point_term_to_add_eV": {"r²SCAN+rVV10": -0.03}}, {"quantity": "energy of the deepest bound state that a separate search found", "definition": "From the reactants apart. The potential proposed it, and DFT relaxed it. The way into it wasn't calculated. In it the exchange is done, and the molecule that is to leave is still adsorbed. It has the bonds Zn130–Cl146 2.42, Zn130–Cl147 2.28, Zn131–Cl149 2.27, Zn136–Cl146 2.71, Zn136–Cl149 2.31, F138–Zr145 2.07, F139–Zr145 2.03, F141–Zr145 1.87, Zr145–Cl146 2.63, Zr145–Cl147 2.74 and Zr145–Cl148 2.36 Å. Zn133 has moved 2.8 Å.", "eV": {"r²SCAN+rVV10": -2.87, "HSE06-D3(BJ)": -2.79, "rev-vdW-DF2": -2.34, "RPBE": -0.71, "ωB97M-V": -2.99}, "agreement": "The slab's 4 methods with dispersion agree on the sign, and span 0.65 eV, or 23% of r²SCAN+rVV10's value. RPBE, without dispersion, has the same sign as r²SCAN+rVV10."}, {"quantity": "rise from that state", "definition": "The energy of the leaving gas and the surface after the step, less that state's. It is the leaving molecule's desorption (with any later settling of the surface), after the exchange, from the most strongly bound state that a separate search found. It matters only if the molecule reaches that state. The other values count from the path's own states.", "eV": {"HSE06-D3(BJ)": 1.97, "rev-vdW-DF2": 1.58, "RPBE": 0.1, "ωB97M-V": 2.19}}], "rate_constants": {"about": "log₁₀ of rates in s⁻¹ over one saddle at one site, by harmonic transition-state theory. Each takes its method's energies, and r²SCAN+rVV10's quantum vibrations of the atoms that the zero-point terms cover, with those under 50 cm⁻¹ raised to that. The spread is that of the methods with dispersion. It isn't the whole error, since tunnelling, other paths, anharmonic motion and the other atoms' entropy are left out. None is given where a barrier is too low for the theory, or from a molecule that the method binds by under 3kT. They haven't been checked against measurements, and aren't rates of growth or etching.", "tables": [{"of": "From the adsorbed complex over the saddle. The molecule can desorb instead, so this doesn't rank gases by how readily they react. The products lie above this saddle, so the whole step can be far slower.", "rates": [{"celsius": 150, "log10_per_second": {"r²SCAN+rVV10": 9.2, "HSE06-D3(BJ)": 7.9, "rev-vdW-DF2": 9.2, "RPBE": null, "ωB97M-V": 8.9}, "spread_in_decades": 1.3}, {"celsius": 250, "log10_per_second": {"r²SCAN+rVV10": 9.9, "HSE06-D3(BJ)": 8.8, "rev-vdW-DF2": 9.8, "RPBE": null, "ωB97M-V": 9.6}, "spread_in_decades": 1.1}, {"celsius": 350, "log10_per_second": {"r²SCAN+rVV10": 10.3, "HSE06-D3(BJ)": 9.5, "rev-vdW-DF2": 10.3, "RPBE": null, "ωB97M-V": 10.1}, "spread_in_decades": 0.8}]}, {"of": "Backwards from the path's end over the saddle. The molecule can desorb instead, so this doesn't rank gases by how readily they react.", "rates": [{"celsius": 150, "log10_per_second": {"r²SCAN+rVV10": 6.1, "HSE06-D3(BJ)": 5.4, "rev-vdW-DF2": 6.3, "RPBE": null, "ωB97M-V": 5.7}, "spread_in_decades": 0.9}, {"celsius": 250, "log10_per_second": {"r²SCAN+rVV10": 7.2, "HSE06-D3(BJ)": 6.6, "rev-vdW-DF2": 7.4, "RPBE": null, "ωB97M-V": 6.9}, "spread_in_decades": 0.8}, {"celsius": 350, "log10_per_second": {"r²SCAN+rVV10": 8.0, "HSE06-D3(BJ)": 7.5, "rev-vdW-DF2": 8.1, "RPBE": null, "ωB97M-V": 7.7}, "spread_in_decades": 0.6}]}]}, "notes": ["The bond Zr145–F139 is already made at the path's start, so the reagent is chemically bound there."], "states": {"about": "All of these are r²SCAN+rVV10's, unless a key names another method. An atom's number is its place in the cell, and a bonded neighbour is any atom within about 1.3 times the sum of the covalent radii, which at a saddle can be a mere contact. Energies count from the surface before the step, with any arriving gas far away. An imaginary wavenumber is from DFT's curvature along a direction that the optimiser's model gave, so its size is a lower limit. A slab's gap and edges are those of the whole thin slab at its k-points, surface states and underside included, so they aren't the material's own. Where a molecule has no bound empty level, its LUMO is a state of its box. The dipole is the whole cell's, and is positive where its positive end is on top.", "in_order": [{"state": "the surface before the step", "is": "a minimum", "lengths_Å": {"F139–Zn131": 1.92, "F139–Zn136": 1.95}, "bonded_neighbours_Å": {"Zn131": "F139 1.92, F144 1.94, F122 2.08, F107 2.23, O117 2.01", "Zn136": "O128 1.90, O120 2.09, F141 1.94, F139 1.95", "F139": "Zn131 1.92, Zn136 1.95"}, "bader_charges_e": {"Zn131": 1.46, "Zn136": 1.41, "F139": -0.74}, "gap_eV": {"r²SCAN+rVV10": 1.79, "HSE06-D3(BJ)": 3.08}, "band_edges_from_the_vacuum_eV": {"r²SCAN+rVV10": {"highest_filled": -7.93, "lowest_empty": -6.14}, "HSE06-D3(BJ)": {"highest_filled": -8.88, "lowest_empty": -5.8}}, "dipole_e_Å": -0.04}, {"state": "the arriving gas", "is": "a molecule of ZrCl₄", "lengths_Å": {"Zr145–Cl149": 2.32}, "bonded_neighbours_Å": {"Zr145": "Cl147 2.32, Cl148 2.32, Cl149 2.32, Cl146 2.32", "Cl149": "Zr145 2.32"}, "bader_charges_e": {"Zr145": 2.35, "Cl149": -0.59}, "homo_lumo_gap_eV": {"r²SCAN+rVV10": 5.3, "HSE06-D3(BJ)": 6.2}}, {"state": "the adsorbed complex", "is": "a minimum off the path, the lowest that was found with the gas whole, which may lie at another site", "energy_eV": -2.29, "lengths_Å": {"Zr145–Cl149": 2.57, "Zr145–O126": 1.99, "Zr145–F138": 2.08}, "bonded_neighbours_Å": {"O126": "Zn109 1.89, Zn113 1.96, Zr145 1.99", "F138": "Zn133 2.07, Zr145 2.08", "Zr145": "O126 1.99, F138 2.08, Cl146 2.34, Cl148 2.47, Cl149 2.57, Cl147 2.73", "Cl149": "Zn130 2.25, Zr145 2.57"}, "bader_charges_e": {"O126": -1.25, "F138": -0.78, "Zr145": 2.55, "Cl149": -0.61, "sum over the atoms from the gas": 0.12}, "gap_eV": {"r²SCAN+rVV10": 1.73, "HSE06-D3(BJ)": 2.98}, "dipole_e_Å": -0.02, "other_bonds_since_the_reactants": "O125–Zn135, O126–Zr145, O128–Zn134, Zn130–Cl149, Zn131–Cl148, Zn133–Cl147 and F138–Zr145 formed, and F107–Zn131, O117–Zn133, O126–Zn134 and Zn130–F138 parted"}, {"state": "the path's start", "is": "a minimum", "energy_eV": -2.07, "lengths_Å": {"Cl149–Zn131": 4.37, "Zr145–F139": 2.08, "Zr145–Cl149": 2.73, "F139–Zn131": 3.68, "F139–Zn136": 2.08}, "other_bonds_since_the_reactants": "F105–Zn135, Zn112–Cl146, O127–Zr145, Zn130–Cl148, Zn131–Cl146, Zn136–Cl149 and F142–Zr145 formed, and F105–Zn129, F106–Zn130 and O120–Zn136 parted"}, {"state": "the saddle", "is": "a saddle", "energy_eV": -1.99, "lengths_Å": {"Cl149–Zn131": 4.18, "Zr145–F139": 2.05, "Zr145–Cl149": 3.35, "F139–Zn131": 3.59, "F139–Zn136": 2.19}, "angles_deg": {"Zr145–Cl149–Zn131": 71, "F139–Zn131–Cl149": 44, "Cl149–Zr145–F139": 61, "Zn131–F139–Zr145": 100, "Zn136–F139–Zr145": 125}, "imaginary_wavenumber_per_cm": 48, "bonded_neighbours_Å": {"Zn131": "F144 1.92, F122 2.11, F107 2.22, O117 1.98, Cl146 2.28", "Zn136": "O128 1.93, F141 1.94, F139 2.19, Cl149 2.13", "F139": "Zr145 2.05, Zn136 2.19", "Zr145": "F139 2.05, F142 2.12, O127 2.15, Cl147 2.34, Cl148 2.45, Cl146 2.68", "Cl149": "Zn136 2.13"}, "bader_charges_e": {"Zn131": 1.38, "Zn136": 1.3, "F139": -0.78, "Zr145": 2.59, "Cl149": -0.6}, "gap_eV": {"r²SCAN+rVV10": 1.75, "HSE06-D3(BJ)": 2.91}, "dipole_e_Å": -0.25, "other_bonds_since_the_reactants": "F105–Zn135, O127–Zr145, O128–Zn134, Zn130–Cl148, Zn131–Cl146 and F142–Zr145 formed, and F105–Zn129, F106–Zn130, O120–Zn136 and Zn132–F142 parted"}, {"state": "the path's end", "is": "a minimum", "energy_eV": -2.49, "lengths_Å": {"Cl149–Zn131": 2.42, "Zr145–F139": 2.01, "Zr145–Cl149": 4.45, "F139–Zn131": 3.58, "F139–Zn136": 2.08}, "bonded_neighbours_Å": {"Zn131": "F144 1.94, F122 2.22, O117 2.06, Cl146 2.42, Cl149 2.42", "Zn136": "F141 1.89, F139 2.08, O128 1.93, Cl149 2.21", "F139": "Zr145 2.01, Zn136 2.08", "Zr145": "F139 2.01, F142 2.06, O127 2.12, Cl147 2.34, Cl148 2.46, Cl146 2.72", "Cl149": "Zn136 2.21, Zn131 2.42"}, "bader_charges_e": {"Zn131": 1.37, "Zn136": 1.36, "F139": -0.76, "Zr145": 2.61, "Cl149": -0.57}, "gap_eV": {"r²SCAN+rVV10": 1.73, "HSE06-D3(BJ)": 2.98}, "dipole_e_Å": -0.01, "other_bonds_since_the_reactants": "F105–Zn135, Zn112–Cl146, O127–Zr145, O128–Zn134, Zn130–Cl148, Zn131–Cl146, Zn136–Cl149 and F142–Zr145 formed, and F105–Zn129, F106–Zn130, O120–Zn136 and Zn132–F142 parted"}, {"state": "the surface after the step", "is": "a minimum", "lengths_Å": {"Cl149–Zn131": 2.26}, "bonded_neighbours_Å": {"Zn131": "F144 1.94, F122 2.07, F107 2.29, O117 1.99, Cl149 2.26", "Zn136": "O128 1.90, O120 2.08, F141 1.94, Cl149 2.29", "Cl149": "Zn131 2.26, Zn136 2.29"}, "bader_charges_e": {"Zn131": 1.37, "Zn136": 1.33, "Cl149": -0.56}, "gap_eV": {"r²SCAN+rVV10": 1.79, "HSE06-D3(BJ)": 3.06}, "band_edges_from_the_vacuum_eV": {"r²SCAN+rVV10": {"highest_filled": -7.93, "lowest_empty": -6.14}, "HSE06-D3(BJ)": {"highest_filled": -8.87, "lowest_empty": -5.81}}, "dipole_e_Å": -0.05, "other_bonds_since_the_reactants": "Zn136–Cl149 formed"}, {"state": "the leaving gas", "is": "a molecule of ZrCl₃F", "lengths_Å": {"Zr145–F139": 1.88}, "bonded_neighbours_Å": {"F139": "Zr145 1.88", "Zr145": "F139 1.88, Cl148 2.33, Cl146 2.33, Cl147 2.33"}, "bader_charges_e": {"F139": -0.66, "Zr145": 2.46}, "homo_lumo_gap_eV": {"r²SCAN+rVV10": 5.49, "HSE06-D3(BJ)": 6.4}}]}, "structures": {"about": "Positions in Å of the reacting groups and the atoms that hold them, with the vacuum along +z. The minima and saddles are r²SCAN+rVV10's. The slab is periodic in its plane, so two bonded atoms may be printed a cell apart.", "the path's start": "F107 -0.94 4.74 15.95; Zn112 -2.76 5.54 16.20; O117 0.59 7.28 16.23; F122 1.75 4.54 16.92; O127 -4.15 4.50 17.06; O128 0.57 1.64 17.35; Zn130 -3.09 0.15 17.64; Zn131 0.20 5.82 17.48; Zn136 -0.65 2.04 18.73; F139 -2.19 3.03 17.75; F141 -1.54 0.33 18.76; F142 -5.95 3.98 18.71; F144 1.31 6.71 18.77; Zr145 -3.65 3.85 19.00; Cl146 -1.78 5.87 18.63; Cl147 -4.19 5.17 20.86; Cl148 -4.40 1.56 19.32; Cl149 -1.47 3.11 20.49", "the saddle": "F107 -0.88 4.73 15.96; Zn112 -2.70 5.52 16.13; O117 0.58 7.32 16.26; F122 1.76 4.52 16.92; O127 -4.00 4.46 17.03; O128 0.93 1.44 17.31; Zn130 -3.02 0.20 17.66; Zn131 0.23 5.84 17.52; Zn136 -0.23 1.94 18.77; F139 -1.95 3.01 17.92; F141 -1.22 0.31 18.45; F142 -5.56 4.07 18.87; F144 1.37 6.74 18.77; Zr145 -3.45 3.85 19.02; Cl146 -1.70 5.87 18.72; Cl147 -3.68 4.82 21.14; Cl148 -4.04 1.52 19.46; Cl149 -0.58 3.06 20.54", "the path's end": "F107 -0.97 4.56 16.02; Zn112 -2.70 5.51 16.19; O117 0.55 7.18 16.34; F122 1.86 4.58 16.74; O127 -4.12 4.48 17.03; O128 0.88 1.44 17.23; Zn130 -2.94 0.35 17.81; Zn131 0.31 5.76 17.81; Zn136 -0.24 2.16 18.63; F139 -2.07 3.14 18.38; F141 -1.35 0.66 18.91; F142 -5.75 4.40 18.96; F144 1.24 7.07 18.90; Zr145 -3.72 4.05 19.07; Cl146 -1.94 6.06 18.64; Cl147 -3.54 4.73 21.30; Cl148 -4.41 1.70 19.32; Cl149 0.72 3.99 19.41", "the deeper bound state": "F107 -1.39 4.34 15.86; O117 0.44 6.91 16.20; O120 -2.84 1.82 16.32; F122 2.07 4.43 16.87; O128 0.20 1.79 16.99; Zn130 -3.21 0.21 17.35; Zn131 0.62 5.75 17.65; Zn133 -2.97 -4.71 18.91; Zn136 -1.39 2.75 17.33; F138 -0.76 -1.76 18.34; F139 -2.11 -3.49 20.15; F141 -0.13 -1.32 21.06; F144 -4.85 -4.82 19.00; Zr145 -1.75 -1.49 20.13; Cl146 -2.01 0.99 19.30; Cl147 -3.92 -1.64 18.46; Cl148 -3.25 -1.05 21.90; Cl149 -0.96 4.54 18.73"}, "notes_on_the_results": {"doubts": ["By the adsorbed complex, O125–Zn135 formed too. The equation doesn't show that, and the energies include it.", "In the adsorbed complex, from which the barrier counts, a Cl bridges to Zn133, which has moved 1.9 Å from its site and let go of O117. That Zr–Cl bond is 17% longer than in the gas, and a second Cl bridges to Zn130, which has let go of F138.", "In the deeper bound state a second ligand, Cl147, has taken the site of F138, with its Zr–Cl bond 18% longer than in the gas, and Cl146 that of F141. So the Zr holds three of the surface's F, and the rise from there includes giving two of them back."]}, "run_times": ["search for a molecule's low forms with the learned potential OrbMol-v2, 2 runs (5 atoms): 11 to 22 s each on 8 vCPUs (AMD EPYC, Intel Xeon).", "search for the step's paths with the learned potential PET-MAD and D3(BJ) (149 atoms): 8,511 s on 16 vCPUs (AMD EPYC).", "r²SCAN+rVV10 relaxation, with the learned potential PET-MAD choosing the steps, 18 runs (144 to 149 atoms): 44 to 409 s each on 16 vCPUs (AMD EPYC, AMD EPYC 9755, Intel Xeon, Intel Xeon 6975P-C).", "r²SCAN+rVV10 single point, with a search for lower electronic states, 24 runs (144 to 149 atoms): 70 to 399 s each on 16 vCPUs (AMD EPYC, AMD EPYC 9755, Intel Xeon, Intel Xeon 6975P-C, Intel Xeon Platinum 8488C).", "r²SCAN+rVV10 relaxation of a molecule in the DFT code, with the learned potential PET-MAD choosing the steps, 3 runs (5 atoms): 21 to 26 s each on 8 vCPUs (AMD EPYC).", "r²SCAN+rVV10 single point of a molecule in the DFT code, with a search for lower electronic states, 5 runs (5 atoms): 27 to 50 s each on 8 vCPUs (AMD EPYC, AMD EPYC 9755).", "r²SCAN+rVV10 search for saddles and their ends in the DFT code, with the learned potential PET-MAD choosing the steps, 2 runs (149 atoms): 715 to 2,018 s each on 16 vCPUs (AMD EPYC, AMD EPYC 9755).", "rev-vdW-DF2 single point of a molecule in the DFT code, with a search for lower electronic states, 4 runs (5 atoms): 20 to 29 s each on 8 vCPUs (AMD EPYC).", "RPBE single point of a molecule in the DFT code, with a search for lower electronic states, 4 runs (5 atoms): 9 to 18 s each on 8 vCPUs (AMD EPYC, AMD EPYC 9755).", "HSE06-D3(BJ) single point of a molecule in the DFT code, with a search for lower electronic states, 2 runs (5 atoms): 21 to 35 s each on 8 vCPUs (AMD EPYC).", "ωB97M-V single point of a molecule in the DFT code, with a search for lower electronic states, 2 runs (5 atoms): 55 to 74 s each on 8 vCPUs (AMD EPYC).", "rev-vdW-DF2 single point, with a search for lower electronic states, 4 runs (144 to 149 atoms): 48 to 111 s each on 16 vCPUs (AMD EPYC, AMD EPYC 9755).", "RPBE single point, with a search for lower electronic states, 4 runs (144 to 149 atoms): 33 to 56 s each on 16 vCPUs (AMD EPYC).", "HSE06-D3(BJ) single point, with a search for lower electronic states, 3 runs (144 to 149 atoms): 15 to 19 s each on one H100.", "ωB97M-V single point, with a search for lower electronic states, 2 runs (144 to 149 atoms): 29 to 37 s each on one H100.", "rev-vdW-DF2 single points on 4 structures in the DFT code, with a search for lower electronic states (149 atoms): 275 s on 16 vCPUs (AMD EPYC).", "RPBE single points on 4 structures in the DFT code, with a search for lower electronic states (149 atoms): 320 s on 16 vCPUs (Intel Xeon).", "HSE06-D3(BJ) single points on 4 structures in the DFT code, with a search for lower electronic states (149 atoms): 70 s on one H100.", "ωB97M-V single points on 4 structures in the DFT code, with a search for lower electronic states (149 atoms): 161 s on one H100.", "r²SCAN+rVV10 force constants by finite differences in the DFT code, 7 runs (144 to 149 atoms): 859 to 1,941 s each on 16 vCPUs (AMD EPYC, AMD EPYC 9755, Intel Xeon, Intel Xeon 6975P-C).", "r²SCAN+rVV10 force constants by finite differences in the DFT code, 2 runs (5 atoms): 110 to 133 s each on 8 vCPUs (AMD EPYC).", "search for bound states with the learned potential PET-MAD and D3(BJ), 2 runs (149 atoms): 347 to 379 s each on 16 vCPUs (AMD EPYC, AMD EPYC 9755).", "rev-vdW-DF2 single points on 2 structures in the DFT code, with a search for lower electronic states (149 atoms): 267 s on 16 vCPUs (AMD EPYC 9755).", "RPBE single points on 2 structures in the DFT code, with a search for lower electronic states (149 atoms): 178 s on 16 vCPUs (AMD EPYC 9755).", "HSE06-D3(BJ) single points on 2 structures in the DFT code, with a search for lower electronic states (149 atoms): 32 s on one H100.", "ωB97M-V single points on 2 structures in the DFT code, with a search for lower electronic states (149 atoms): 77 s on one H100.", "HSE06-D3(BJ) single point, with a search for lower electronic states (144 atoms): 15 s on one H200.", "ωB97M-V single point, with a search for lower electronic states, 2 runs (144 atoms): 29 to 31 s each on one H200.", "search for low forms with the learned potential PET-MAD and D3(BJ) (144 atoms): 975 s on 16 vCPUs (AMD EPYC).", "r²SCAN+rVV10 relaxation of a molecule in the DFT code, with the learned potential OrbMol-v2 choosing the steps, 2 runs (5 atoms): 14 to 17 s each on 16 vCPUs (AMD EPYC).", "HSE06-D3(BJ) single point of a molecule in the DFT code, with a search for lower electronic states (5 atoms): 12 s on one H200.", "ωB97M-V single point of a molecule in the DFT code, with a search for lower electronic states, 2 runs (5 atoms): 19 to 21 s each on one H100.", "HSE06-D3(BJ) single point of a molecule in the DFT code, with a search for lower electronic states (5 atoms): 10 s on one H100."]}